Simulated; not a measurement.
{"material": "amorphous Sc₀.₉Ga₀.₁O₁.₅ on 4H-SiC", "family": "amorphous insulators on GaN and silicon carbide", "design": {"channel": "4H-SiC", "host": "Sc", "guest": "Ga", "share": 0.1, "nitrogen": 0}, "what": "one periodic stack of amorphous Sc₀.₉Ga₀.₁O₁.₅ and 4H-SiC(0001), with two interfaces", "formula": "Ga4Sc36C120H24O72Si120", "method": "Quenched from the melt with the learned potential PET-MAD, and partly relaxed in r²SCAN with the channel's inner planes held. The barriers use this stack's line-up, HSE06 edges for the channel, and dielectric-dependent PBE0 edges for the vibrating glass. The channel is two mirrored halves, whose backs are capped with hydrogen and face each other across a gap.", "check_against_measurements": {"summary": "Barriers for holes were compared with 18 photoemission values from three groups, mostly of simple oxides on GaN. A change of insulator within one group's values was 0.63 eV off, against 1.03 eV for predicting no change, but among the metal oxides alone it was hardly better than predicting no change. Barriers for electrons failed the same check (1.6 eV off, no better than no change), and oxynitrides, the interface's own dipole and the other properties are unchecked.", "properties": {"barrier for holes": {"bar": "missed, with an error in a change of 0.63 eV, where 0.5 was allowed and predicting no change gives 1.03", "least_change_taken_as_resolved": "0.65 eV"}}, "failed": {"barrier for electrons": "an error in a change of 1.63 eV, against a bar of 0.50 and 1.60 for predicting no change"}}, "known_limit": "Against 12 measured cases on GaN and SiC, ten of this method's conduction edges were within about 0.8 eV, as often high as low. MgO's was about 3 eV too low, and that of an oxide of Al and Ti 1.5 eV too high. So a change in the barrier for electrons between insulators was no better than predicting none.", "caveats": ["By our own rule, a cell is partly crystallised if its cations' strongest Bragg peak is over half a perfect crystal's. Glassy ones have 0.15 to 0.4 of it, and some lie between.", "The hybrid's gaps of these glasses can miss those of real films by about 2 eV either way. Silica's is 9.9 eV against a measured 8.9 (Afanas'ev and Stesmans, 2000), and MgO's barriers on GaN are 2.3 eV for holes and 0.1 for electrons, against a measured 1.2 and 2.8 (Supardan and colleagues, 2019)."], "quench_ps": 14.1, "partly_crystallised": false, "strongest_bragg_peak_of_the_cations": 0.358, "barriers_ev": {"electrons": 0.789, "holes": 1.984}, "r2scan_gap_at_one_k_point_ev": 2.911, "largest_force_left_ev_angstrom": 0.117, "structure_from_learned_potential": {"lattice_angstrom": [[9.228, 5.328, 0.0], [-9.228, 5.328, 0.0], [0.0, 0.0, 43.624]], "sites_fractional": [["Si", 0.9968, 0.5052, 0.6292], ["Si", 0.1646, 0.8372, 0.6278], ["Si", 0.0003, 0.0063, 0.628], ["Si", 0.166, 0.3378, 0.6283], ["Si", 0.3331, 0.6693, 0.6276], ["Si", 0.3317, 0.17, 0.6283], ["Si", 0.4988, 0.5028, 0.6287], ["Si", 0.6648, 0.8379, 0.6279], ["Si", 0.5002, 0.0046, 0.6278], ["Si", 0.6644, 0.3372, 0.6281], ["Si", 0.8327, 0.672, 0.6286], ["Si", 0.8336, 0.1734, 0.6287], ["C", 0.1651, 0.6698, 0.6144], ["C", 0.3325, 0.0028, 0.614], ["C", 0.1664, 0.1703, 0.6136], ["C", 0.3328, 0.5031, 0.6137], ["C", 0.4992, 0.8374, 0.6134], ["C", 0.4982, 0.3356, 0.614], ["C", 0.6662, 0.6709, 0.6141], ["C", 0.8329, 0.0053, 0.6143], ["C", 0.6666, 0.1706, 0.6139], ["C", 0.8312, 0.5041, 0.6141], ["C", 0.9995, 0.8382, 0.6138], ["C", 0.9987, 0.3389, 0.6143], ["Si", 0.1661, 0.6668, 0.5707], ["Si", 0.3331, 0.0004, 0.5705], ["Si", 0.1667, 0.1672, 0.5705], ["Si", 0.3332, 0.5004, 0.5706], ["Si", 0.4999, 0.8339, 0.5703], ["Si", 0.4995, 0.3337, 0.5706], ["Si", 0.6665, 0.6673, 0.5707], ["Si", 0.8334, 0.0011, 0.5707], ["Si", 0.6668, 0.1673, 0.5705], ["Si", 0.8329, 0.5006, 0.5707], ["Si", 0.9999, 0.8342, 0.5705], ["Si", 0.9996, 0.3344, 0.5708], ["C", 0.1667, 0.5, 0.5562], ["C", 0.3333, 0.8333, 0.5562], ["C", 0.1667, 1.0, 0.5562], ["C", 0.3333, 0.3333, 0.5562], ["C", 0.5, 0.6667, 0.5562], ["C", 0.5, 0.1667, 0.5562], ["C", 0.6667, 0.5, 0.5562], ["C", 0.8333, 0.8333, 0.5562], ["C", 0.6667, 1.0, 0.5562], ["C", 0.8333, 0.3333, 0.5562], ["C", 0.0, 0.6667, 0.5562], ["C", 0.0, 0.1667, 0.5562], ["Si", 0.1667, 0.5, 0.5128], ["Si", 0.3333, 0.8333, 0.5128], ["Si", 0.1667, 1.0, 0.5128], ["Si", 0.3333, 0.3333, 0.5128], ["Si", 0.5, 0.6667, 0.5128], ["Si", 0.5, 0.1667, 0.5128], ["Si", 0.6667, 0.5, 0.5128], ["Si", 0.8333, 0.8333, 0.5128], ["Si", 0.6667, 1.0, 0.5128], ["Si", 0.8333, 0.3333, 0.5128], ["Si", 0.0, 0.6667, 0.5128], ["Si", 0.0, 0.1667, 0.5128], ["C", 0.1667, 0.6667, 0.4983], ["C", 0.3333, 0.0, 0.4983], ["C", 0.1667, 0.1667, 0.4983], ["C", 0.3333, 0.5, 0.4983], ["C", 0.5, 0.8333, 0.4983], ["C", 0.5, 0.3333, 0.4983], ["C", 0.6667, 0.6667, 0.4983], ["C", 0.8333, 0.0, 0.4983], ["C", 0.6667, 0.1667, 0.4983], ["C", 0.8333, 0.5, 0.4983], ["C", 0.0, 0.8333, 0.4983], ["C", 0.0, 0.3333, 0.4983], ["Si", 0.1667, 0.6667, 0.455], ["Si", 0.3333, 0.0, 0.455], ["Si", 0.1667, 0.1667, 0.455], ["Si", 0.3333, 0.5, 0.455], ["Si", 0.5, 0.8333, 0.455], ["Si", 0.5, 0.3333, 0.455], ["Si", 0.6667, 0.6667, 0.455], ["Si", 0.8333, 0.0, 0.455], ["Si", 0.6667, 0.1667, 0.455], ["Si", 0.8333, 0.5, 0.455], ["Si", 0.0, 0.8333, 0.455], ["Si", 0.0, 0.3333, 0.455], ["C", 1.0, 0.5, 0.4407], ["C", 0.1667, 0.8333, 0.4407], ["C", 0.0, 0.0, 0.4407], ["C", 0.1667, 0.3333, 0.4407], ["C", 0.3333, 0.6667, 0.4407], ["C", 0.3333, 0.1667, 0.4407], ["C", 0.5, 0.5, 0.4407], ["C", 0.6667, 0.8333, 0.4407], ["C", 0.5, 1.0, 0.4407], ["C", 0.6667, 0.3333, 0.4407], ["C", 0.8333, 0.6667, 0.4407], ["C", 0.8333, 0.1667, 0.4407], ["Si", 1.0, 0.5, 0.3973], ["Si", 0.1667, 0.8333, 0.3973], ["Si", 0.0, 0.0, 0.3973], ["Si", 0.1667, 0.3333, 0.3973], ["Si", 0.3333, 0.6667, 0.3973], ["Si", 0.3333, 0.1667, 0.3973], ["Si", 0.5, 0.5, 0.3973], ["Si", 0.6667, 0.8333, 0.3973], ["Si", 0.5, 1.0, 0.3973], ["Si", 0.6667, 0.3333, 0.3973], ["Si", 0.8333, 0.6667, 0.3973], ["Si", 0.8333, 0.1667, 0.3973], ["C", 0.1667, 0.6667, 0.3829], ["C", 0.3333, 0.0, 0.3829], ["C", 0.1667, 0.1667, 0.3829], ["C", 0.3333, 0.5, 0.3829], ["C", 0.5, 0.8333, 0.3829], ["C", 0.5, 0.3333, 0.3829], ["C", 0.6667, 0.6667, 0.3829], ["C", 0.8333, 0.0, 0.3829], ["C", 0.6667, 0.1667, 0.3829], ["C", 0.8333, 0.5, 0.3829], ["C", 0.0, 0.8333, 0.3829], ["C", 0.0, 0.3333, 0.3829], ["H", 0.1667, 0.6667, 0.3583], ["H", 0.3333, 0.0, 0.3583], ["H", 0.1667, 0.1667, 0.3583], ["H", 0.3333, 0.5, 0.3583], ["H", 0.5, 0.8333, 0.3583], ["H", 0.5, 0.3333, 0.3583], ["H", 0.6667, 0.6667, 0.3583], ["H", 0.8333, 0.0, 0.3583], ["H", 0.6667, 0.1667, 0.3583], ["H", 0.8333, 0.5, 0.3583], ["H", 0.0, 0.8333, 0.3583], ["H", 0.0, 0.3333, 0.3583], ["Si", 0.0034, 0.5003, 0.9982], ["Si", 0.1661, 0.8358, 0.9994], ["Si", 0.9981, 0.9981, 0.0003], ["Si", 0.1637, 0.3305, 0.9994], ["Si", 0.3316, 0.6687, 0.9985], ["Si", 0.335, 0.1674, 0.9993], ["Si", 0.4977, 0.4992, 0.0004], ["Si", 0.6652, 0.8323, 0.9985], ["Si", 0.5017, 0.0034, 0.9997], ["Si", 0.6697, 0.3348, 0.9998], ["Si", 0.834, 0.6664, 0.0015], ["Si", 0.8348, 0.1633, 0.0016], ["C", 0.1666, 0.668, 0.0135], ["C", 0.3344, 0.0013, 0.014], ["C", 0.1667, 0.166, 0.0138], ["C", 0.3306, 0.5003, 0.0132], ["C", 0.4989, 0.8336, 0.0133], ["C", 0.5016, 0.3339, 0.0141], ["C", 0.6652, 0.6661, 0.0141], ["C", 0.8316, 0.9962, 0.0149], ["C", 0.6685, 0.168, 0.0142], ["C", 0.8363, 0.4998, 0.0139], ["C", 0.9998, 0.8336, 0.0148], ["C", 0.0003, 0.3332, 0.0143], ["Si", 0.1667, 0.6669, 0.0572], ["Si", 0.3335, 0.0002, 0.0574], ["Si", 0.1667, 0.1666, 0.0575], ["Si", 0.3326, 0.5002, 0.0573], ["Si", 0.4995, 0.8332, 0.0572], ["Si", 0.5003, 0.3333, 0.0576], ["Si", 0.6663, 0.6669, 0.0576], ["Si", 0.8328, 0.9988, 0.0579], ["Si", 0.6668, 0.167, 0.0577], ["Si", 0.8341, 0.4997, 0.0575], ["Si", 0.0001, 0.8335, 0.0579], ["Si", 0.0004, 0.3337, 0.0576], ["C", 0.1667, 0.5, 0.072], ["C", 0.3333, 0.8333, 0.072], ["C", 0.1667, 1.0, 0.072], ["C", 0.3333, 0.3333, 0.072], ["C", 0.5, 0.6667, 0.072], ["C", 0.5, 0.1667, 0.072], ["C", 0.6667, 0.5, 0.072], ["C", 0.8333, 0.8333, 0.072], ["C", 0.6667, 1.0, 0.072], ["C", 0.8333, 0.3333, 0.072], ["C", 0.0, 0.6667, 0.072], ["C", 0.0, 0.1667, 0.072], ["Si", 0.1667, 0.5, 0.1154], ["Si", 0.3333, 0.8333, 0.1154], ["Si", 0.1667, 1.0, 0.1154], ["Si", 0.3333, 0.3333, 0.1154], ["Si", 0.5, 0.6667, 0.1154], ["Si", 0.5, 0.1667, 0.1154], ["Si", 0.6667, 0.5, 0.1154], ["Si", 0.8333, 0.8333, 0.1154], ["Si", 0.6667, 1.0, 0.1154], ["Si", 0.8333, 0.3333, 0.1154], ["Si", 0.0, 0.6667, 0.1154], ["Si", 0.0, 0.1667, 0.1154], ["C", 0.1667, 0.6667, 0.1299], ["C", 0.3333, 0.0, 0.1299], ["C", 0.1667, 0.1667, 0.1299], ["C", 0.3333, 0.5, 0.1299], ["C", 0.5, 0.8333, 0.1299], ["C", 0.5, 0.3333, 0.1299], ["C", 0.6667, 0.6667, 0.1299], ["C", 0.8333, 0.0, 0.1299], ["C", 0.6667, 0.1667, 0.1299], ["C", 0.8333, 0.5, 0.1299], ["C", 0.0, 0.8333, 0.1299], ["C", 0.0, 0.3333, 0.1299], ["Si", 0.1667, 0.6667, 0.1732], ["Si", 0.3333, 0.0, 0.1732], ["Si", 0.1667, 0.1667, 0.1732], ["Si", 0.3333, 0.5, 0.1732], ["Si", 0.5, 0.8333, 0.1732], ["Si", 0.5, 0.3333, 0.1732], ["Si", 0.6667, 0.6667, 0.1732], ["Si", 0.8333, 0.0, 0.1732], ["Si", 0.6667, 0.1667, 0.1732], ["Si", 0.8333, 0.5, 0.1732], ["Si", 0.0, 0.8333, 0.1732], ["Si", 0.0, 0.3333, 0.1732], ["C", 1.0, 0.5, 0.1875], ["C", 0.1667, 0.8333, 0.1875], ["C", 0.0, 0.0, 0.1875], ["C", 0.1667, 0.3333, 0.1875], ["C", 0.3333, 0.6667, 0.1875], ["C", 0.3333, 0.1667, 0.1875], ["C", 0.5, 0.5, 0.1875], ["C", 0.6667, 0.8333, 0.1875], ["C", 0.5, 1.0, 0.1875], ["C", 0.6667, 0.3333, 0.1875], ["C", 0.8333, 0.6667, 0.1875], ["C", 0.8333, 0.1667, 0.1875], ["Si", 1.0, 0.5, 0.2309], ["Si", 0.1667, 0.8333, 0.2309], ["Si", 0.0, 0.0, 0.2309], ["Si", 0.1667, 0.3333, 0.2309], ["Si", 0.3333, 0.6667, 0.2309], ["Si", 0.3333, 0.1667, 0.2309], ["Si", 0.5, 0.5, 0.2309], ["Si", 0.6667, 0.8333, 0.2309], ["Si", 0.5, 1.0, 0.2309], ["Si", 0.6667, 0.3333, 0.2309], ["Si", 0.8333, 0.6667, 0.2309], ["Si", 0.8333, 0.1667, 0.2309], ["C", 0.1667, 0.6667, 0.2453], ["C", 0.3333, 0.0, 0.2453], ["C", 0.1667, 0.1667, 0.2453], ["C", 0.3333, 0.5, 0.2453], ["C", 0.5, 0.8333, 0.2453], ["C", 0.5, 0.3333, 0.2453], ["C", 0.6667, 0.6667, 0.2453], ["C", 0.8333, 0.0, 0.2453], ["C", 0.6667, 0.1667, 0.2453], ["C", 0.8333, 0.5, 0.2453], ["C", 0.0, 0.8333, 0.2453], ["C", 0.0, 0.3333, 0.2453], ["H", 0.1667, 0.6667, 0.2699], ["H", 0.3333, 0.0, 0.2699], ["H", 0.1667, 0.1667, 0.2699], ["H", 0.3333, 0.5, 0.2699], ["H", 0.5, 0.8333, 0.2699], ["H", 0.5, 0.3333, 0.2699], ["H", 0.6667, 0.6667, 0.2699], ["H", 0.8333, 0.0, 0.2699], ["H", 0.6667, 0.1667, 0.2699], ["H", 0.8333, 0.5, 0.2699], ["H", 0.0, 0.8333, 0.2699], ["H", 0.0, 0.3333, 0.2699], ["O", 0.8336, 0.1804, 0.6671], ["O", 0.037, 0.6565, 0.8288], ["O", 0.654, 0.7015, 0.7234], ["O", 0.8378, 0.0137, 0.717], ["O", 0.288, 0.515, 0.8315], ["O", 0.1741, 0.1434, 0.9129], ["Sc", 0.8149, 0.8318, 0.6934], ["Sc", 0.6187, 0.4608, 0.8694], ["O", 0.6954, 0.4587, 0.7878], ["O", 0.7896, 0.4391, 0.8606], ["O", 0.6566, 0.1866, 0.7177], ["O", 0.8296, 0.6619, 0.9639], ["Sc", 0.522, 0.944, 0.8686], ["O", 0.5629, 0.9814, 0.7728], ["O", 0.0148, 0.4992, 0.9606], ["O", 0.5793, 0.6371, 0.7833], ["O", 0.8825, 0.9632, 0.9037], ["Sc", 0.9483, 0.4044, 0.8766], ["O", 0.7562, 0.9221, 0.7812], ["Sc", 0.5111, 0.8514, 0.9354], ["Sc", 0.2564, 0.9963, 0.9308], ["O", 0.985, 0.8464, 0.7178], ["O", 0.4983, 0.5045, 0.6655], ["Ga", 0.1662, 0.521, 0.9364], ["Sc", 0.7087, 0.0655, 0.8055], ["Sc", 0.227, 0.6714, 0.8105], ["O", 0.161, 0.8475, 0.9624], ["Sc", 0.8609, 0.462, 0.8161], ["O", 0.6642, 0.8456, 0.6657], ["O", 0.5142, 0.3682, 0.9081], ["Sc", 0.5637, 0.7942, 0.7582], ["O", 0.9088, 0.274, 0.911], ["O", 0.5085, 0.3297, 0.7345], ["O", 0.3335, 0.0138, 0.7179], ["O", 0.2891, 0.3411, 0.7879], ["O", 0.3283, 0.1609, 0.666], ["O", 0.1393, 0.1482, 0.7241], ["O", 0.2703, 0.4625, 0.9108], ["O", 0.1291, 0.5856, 0.8941], ["Sc", 0.3318, 0.8336, 0.6915], ["Sc", 0.4628, 0.6206, 0.6956], ["Sc", 0.0644, 0.0246, 0.8725], ["O", 0.3121, 0.5072, 0.7244], ["O", 0.6784, 0.3401, 0.9614], ["Sc", 0.2943, 0.212, 0.7584], ["O", 0.6345, 0.0319, 0.9075], ["Ga", 0.2123, 0.5763, 0.7443], ["O", 0.6605, 0.3314, 0.6657], ["O", 0.3279, 0.6724, 0.9598], ["O", 0.9675, 0.1773, 0.7817], ["O", 0.4917, 0.4896, 0.9625], ["Sc", 0.9116, 0.8208, 0.9317], ["Sc", 0.6584, 0.5041, 0.9393], ["O", 0.8448, 0.6885, 0.666], ["Sc", 0.3275, 0.5978, 0.8746], ["Sc", 0.7402, 0.7827, 0.8135], ["O", 0.743, 0.6545, 0.9048], ["Sc", 0.7305, 0.6032, 0.7544], ["O", 0.2464, 0.8641, 0.7968], ["O", 0.5582, 0.0904, 0.8356], ["O", 0.1746, 0.7029, 0.7214], ["O", 0.5141, 0.0158, 0.9618], ["O", 0.1565, 0.325, 0.9611], ["Sc", 0.4963, 0.2119, 0.6973], ["O", 0.1629, 0.8396, 0.6663], ["Ga", 0.9403, 0.313, 0.7625], ["O", 0.0008, 0.0116, 0.6661], ["Sc", 0.6677, 0.0194, 0.6973], ["O", 0.9888, 0.9942, 0.9625], ["Sc", 0.8256, 0.361, 0.6965], ["O", 0.3383, 0.1719, 0.9618], ["O", 0.6562, 0.8292, 0.961], ["O", 0.9547, 0.3506, 0.8333], ["Sc", 0.1127, 0.3057, 0.8163], ["O", 0.3492, 0.9162, 0.902], ["Sc", 0.3941, 0.1194, 0.826], ["O", 0.0731, 0.8587, 0.9041], ["O", 0.6065, 0.6226, 0.847], ["O", 0.1316, 0.034, 0.7812], ["O", 0.5132, 0.7558, 0.8938], ["O", 0.0805, 0.4942, 0.7775], ["Sc", 0.9924, 0.6743, 0.6988], ["O", 0.6752, 0.9147, 0.8415], ["Sc", 0.7168, 0.8048, 0.8781], ["Sc", 0.3672, 0.9293, 0.7608], ["O", 0.1573, 0.3313, 0.665], ["O", 0.4329, 0.1458, 0.7795], ["O", 0.8831, 0.7684, 0.7808], ["O", 0.4945, 0.8398, 0.7162], ["O", 0.8386, 0.1523, 0.9641], ["Sc", 0.1618, 0.0113, 0.6956], ["O", 0.9827, 0.5129, 0.6668], ["O", 0.8319, 0.5205, 0.7234], ["O", 0.3414, 0.6792, 0.6651], ["O", 0.976, 0.3386, 0.7216], ["O", 0.7685, 0.2702, 0.7817], ["Sc", 0.953, 0.9915, 0.7586], ["O", 0.5015, 0.0075, 0.6659], ["O", 0.3299, 0.7692, 0.8506], ["O", 0.1001, 0.1929, 0.8502], ["O", 0.2059, 0.9755, 0.8485], ["Ga", 0.6142, 0.2847, 0.7641], ["Sc", 0.9874, 0.1483, 0.9317], ["Sc", 0.0623, 0.8581, 0.8109], ["O", 0.3512, 0.7166, 0.7711], ["Sc", 0.0235, 0.2083, 0.6964], ["O", 0.4701, 0.3266, 0.8385], ["Sc", 0.4519, 0.4812, 0.8136], ["Sc", 0.7156, 0.1911, 0.9364], ["O", 0.906, 0.8565, 0.844], ["Sc", 0.3292, 0.329, 0.9314], ["Sc", 0.1742, 0.7902, 0.8752]]}, "structure_after_r2scan": {"lattice_angstrom": [[9.228, 5.328, 0.0], [-9.228, 5.328, 0.0], [0.0, 0.0, 43.624]], "sites_fractional": [["Si", 0.9984, 0.5029, 0.6291], ["Si", 0.1661, 0.8347, 0.6277], ["Si", 0.0015, 0.0038, 0.628], ["Si", 0.167, 0.3354, 0.6284], ["Si", 0.3343, 0.667, 0.6277], ["Si", 0.3327, 0.1681, 0.6282], ["Si", 0.5002, 0.5003, 0.6287], ["Si", 0.6656, 0.8353, 0.6281], ["Si", 0.5017, 0.0029, 0.628], ["Si", 0.666, 0.335, 0.6281], ["Si", 0.8341, 0.6695, 0.6286], ["Si", 0.8346, 0.1708, 0.6287], ["C", 0.1664, 0.6678, 0.6145], ["C", 0.3337, 0.001, 0.6141], ["C", 0.1673, 0.1685, 0.6137], ["C", 0.3338, 0.501, 0.6138], ["C", 0.5002, 0.8356, 0.6137], ["C", 0.4995, 0.3336, 0.614], ["C", 0.6673, 0.669, 0.6143], ["C", 0.8338, 0.0029, 0.6145], ["C", 0.6678, 0.1687, 0.614], ["C", 0.8324, 0.5021, 0.6142], ["C", 0.0008, 0.8362, 0.6139], ["C", 0.9998, 0.3367, 0.6144], ["Si", 0.1663, 0.6665, 0.5707], ["Si", 0.3333, 0.0, 0.5706], ["Si", 0.1669, 0.1669, 0.5706], ["Si", 0.3333, 0.5, 0.5707], ["Si", 0.5001, 0.8337, 0.5705], ["Si", 0.4997, 0.3333, 0.5707], ["Si", 0.6667, 0.6669, 0.5708], ["Si", 0.8334, 0.0006, 0.5708], ["Si", 0.667, 0.1669, 0.5706], ["Si", 0.8329, 0.5002, 0.5708], ["Si", 0.0002, 0.8339, 0.5706], ["Si", 0.9997, 0.334, 0.5709], ["C", 0.1667, 0.5, 0.5562], ["C", 0.3333, 0.8333, 0.5562], ["C", 0.1667, 1.0, 0.5562], ["C", 0.3333, 0.3333, 0.5562], ["C", 0.5, 0.6667, 0.5562], ["C", 0.5, 0.1667, 0.5562], ["C", 0.6667, 0.5, 0.5562], ["C", 0.8333, 0.8333, 0.5562], ["C", 0.6667, 1.0, 0.5562], ["C", 0.8333, 0.3333, 0.5562], ["C", 0.0, 0.6667, 0.5562], ["C", 0.0, 0.1667, 0.5562], ["Si", 0.1667, 0.5, 0.5128], ["Si", 0.3333, 0.8333, 0.5128], ["Si", 0.1667, 1.0, 0.5128], ["Si", 0.3333, 0.3333, 0.5128], ["Si", 0.5, 0.6667, 0.5128], ["Si", 0.5, 0.1667, 0.5128], ["Si", 0.6667, 0.5, 0.5128], ["Si", 0.8333, 0.8333, 0.5128], ["Si", 0.6667, 1.0, 0.5128], ["Si", 0.8333, 0.3333, 0.5128], ["Si", 0.0, 0.6667, 0.5128], ["Si", 0.0, 0.1667, 0.5128], ["C", 0.1667, 0.6667, 0.4983], ["C", 0.3333, 0.0, 0.4983], ["C", 0.1667, 0.1667, 0.4983], ["C", 0.3333, 0.5, 0.4983], ["C", 0.5, 0.8333, 0.4983], ["C", 0.5, 0.3333, 0.4983], ["C", 0.6667, 0.6667, 0.4983], ["C", 0.8333, 0.0, 0.4983], ["C", 0.6667, 0.1667, 0.4983], ["C", 0.8333, 0.5, 0.4983], ["C", 0.0, 0.8333, 0.4983], ["C", 0.0, 0.3333, 0.4983], ["Si", 0.1667, 0.6667, 0.455], ["Si", 0.3333, 0.0, 0.455], ["Si", 0.1667, 0.1667, 0.455], ["Si", 0.3333, 0.5, 0.455], ["Si", 0.5, 0.8333, 0.455], ["Si", 0.5, 0.3333, 0.455], ["Si", 0.6667, 0.6667, 0.455], ["Si", 0.8333, 0.0, 0.455], ["Si", 0.6667, 0.1667, 0.455], ["Si", 0.8333, 0.5, 0.455], ["Si", 0.0, 0.8333, 0.455], ["Si", 0.0, 0.3333, 0.455], ["C", 1.0, 0.5, 0.4407], ["C", 0.1667, 0.8333, 0.4407], ["C", 0.0, 0.0, 0.4407], ["C", 0.1667, 0.3333, 0.4407], ["C", 0.3333, 0.6667, 0.4407], ["C", 0.3333, 0.1667, 0.4407], ["C", 0.5, 0.5, 0.4407], ["C", 0.6667, 0.8333, 0.4407], ["C", 0.5, 1.0, 0.4407], ["C", 0.6667, 0.3333, 0.4407], ["C", 0.8333, 0.6667, 0.4407], ["C", 0.8333, 0.1667, 0.4407], ["Si", 1.0, 0.5, 0.3973], ["Si", 0.1667, 0.8333, 0.3973], ["Si", 0.0, 0.0, 0.3973], ["Si", 0.1667, 0.3333, 0.3973], ["Si", 0.3333, 0.6667, 0.3973], ["Si", 0.3333, 0.1667, 0.3973], ["Si", 0.5, 0.5, 0.3973], ["Si", 0.6667, 0.8333, 0.3973], ["Si", 0.5, 1.0, 0.3973], ["Si", 0.6667, 0.3333, 0.3973], ["Si", 0.8333, 0.6667, 0.3973], ["Si", 0.8333, 0.1667, 0.3973], ["C", 0.1667, 0.6667, 0.3829], ["C", 0.3333, 0.0, 0.3829], ["C", 0.1667, 0.1667, 0.3829], ["C", 0.3333, 0.5, 0.3829], ["C", 0.5, 0.8333, 0.3829], ["C", 0.5, 0.3333, 0.3829], ["C", 0.6667, 0.6667, 0.3829], ["C", 0.8333, 0.0, 0.3829], ["C", 0.6667, 0.1667, 0.3829], ["C", 0.8333, 0.5, 0.3829], ["C", 0.0, 0.8333, 0.3829], ["C", 0.0, 0.3333, 0.3829], ["H", 0.1667, 0.6667, 0.3583], ["H", 0.3333, 0.0, 0.3583], ["H", 0.1667, 0.1667, 0.3583], ["H", 0.3333, 0.5, 0.3583], ["H", 0.5, 0.8333, 0.3583], ["H", 0.5, 0.3333, 0.3583], ["H", 0.6667, 0.6667, 0.3583], ["H", 0.8333, 0.0, 0.3583], ["H", 0.6667, 0.1667, 0.3583], ["H", 0.8333, 0.5, 0.3583], ["H", 0.0, 0.8333, 0.3583], ["H", 0.0, 0.3333, 0.3583], ["Si", 0.0037, 0.4981, 0.9981], ["Si", 0.1628, 0.8314, 0.0005], ["Si", 0.9976, 0.996, 0.0006], ["Si", 0.164, 0.3288, 0.9993], ["Si", 0.3319, 0.6665, 0.9986], ["Si", 0.334, 0.1647, 0.9996], ["Si", 0.4986, 0.4973, 0.0002], ["Si", 0.6649, 0.831, 0.9991], ["Si", 0.4973, 0.9986, 0.9995], ["Si", 0.6697, 0.332, 0.9995], ["Si", 0.8331, 0.6643, 0.002], ["Si", 0.8345, 0.1612, 0.0012], ["C", 0.1664, 0.6656, 0.0136], ["C", 0.3319, 0.9982, 0.0142], ["C", 0.1665, 0.1644, 0.0138], ["C", 0.3313, 0.4984, 0.0131], ["C", 0.4981, 0.8319, 0.0135], ["C", 0.5015, 0.3314, 0.014], ["C", 0.6648, 0.6645, 0.0144], ["C", 0.8318, 0.9954, 0.015], ["C", 0.6666, 0.1642, 0.0136], ["C", 0.8361, 0.4975, 0.0139], ["C", 0.9983, 0.8314, 0.0154], ["C", 1.0, 0.3311, 0.0141], ["Si", 0.1666, 0.6663, 0.0572], ["Si", 0.3332, 0.9996, 0.0575], ["Si", 0.1666, 0.1664, 0.0574], ["Si", 0.3327, 0.4998, 0.0571], ["Si", 0.4993, 0.8329, 0.0572], ["Si", 0.5004, 0.3329, 0.0574], ["Si", 0.666, 0.6665, 0.0576], ["Si", 0.8328, 0.9987, 0.0579], ["Si", 0.6664, 0.1662, 0.0574], ["Si", 0.8342, 0.4992, 0.0574], ["Si", 0.9997, 0.8332, 0.0581], ["Si", 0.0002, 0.3332, 0.0575], ["C", 0.1667, 0.5, 0.072], ["C", 0.3333, 0.8333, 0.072], ["C", 0.1667, 1.0, 0.072], ["C", 0.3333, 0.3333, 0.072], ["C", 0.5, 0.6667, 0.072], ["C", 0.5, 0.1667, 0.072], ["C", 0.6667, 0.5, 0.072], ["C", 0.8333, 0.8333, 0.072], ["C", 0.6667, 1.0, 0.072], ["C", 0.8333, 0.3333, 0.072], ["C", 0.0, 0.6667, 0.072], ["C", 0.0, 0.1667, 0.072], ["Si", 0.1667, 0.5, 0.1154], ["Si", 0.3333, 0.8333, 0.1154], ["Si", 0.1667, 1.0, 0.1154], ["Si", 0.3333, 0.3333, 0.1154], ["Si", 0.5, 0.6667, 0.1154], ["Si", 0.5, 0.1667, 0.1154], ["Si", 0.6667, 0.5, 0.1154], ["Si", 0.8333, 0.8333, 0.1154], ["Si", 0.6667, 1.0, 0.1154], ["Si", 0.8333, 0.3333, 0.1154], ["Si", 0.0, 0.6667, 0.1154], ["Si", 0.0, 0.1667, 0.1154], ["C", 0.1667, 0.6667, 0.1299], ["C", 0.3333, 0.0, 0.1299], ["C", 0.1667, 0.1667, 0.1299], ["C", 0.3333, 0.5, 0.1299], ["C", 0.5, 0.8333, 0.1299], ["C", 0.5, 0.3333, 0.1299], ["C", 0.6667, 0.6667, 0.1299], ["C", 0.8333, 0.0, 0.1299], ["C", 0.6667, 0.1667, 0.1299], ["C", 0.8333, 0.5, 0.1299], ["C", 0.0, 0.8333, 0.1299], ["C", 0.0, 0.3333, 0.1299], ["Si", 0.1667, 0.6667, 0.1732], ["Si", 0.3333, 0.0, 0.1732], ["Si", 0.1667, 0.1667, 0.1732], ["Si", 0.3333, 0.5, 0.1732], ["Si", 0.5, 0.8333, 0.1732], ["Si", 0.5, 0.3333, 0.1732], ["Si", 0.6667, 0.6667, 0.1732], ["Si", 0.8333, 0.0, 0.1732], ["Si", 0.6667, 0.1667, 0.1732], ["Si", 0.8333, 0.5, 0.1732], ["Si", 0.0, 0.8333, 0.1732], ["Si", 0.0, 0.3333, 0.1732], ["C", 1.0, 0.5, 0.1875], ["C", 0.1667, 0.8333, 0.1875], ["C", 0.0, 0.0, 0.1875], ["C", 0.1667, 0.3333, 0.1875], ["C", 0.3333, 0.6667, 0.1875], ["C", 0.3333, 0.1667, 0.1875], ["C", 0.5, 0.5, 0.1875], ["C", 0.6667, 0.8333, 0.1875], ["C", 0.5, 1.0, 0.1875], ["C", 0.6667, 0.3333, 0.1875], ["C", 0.8333, 0.6667, 0.1875], ["C", 0.8333, 0.1667, 0.1875], ["Si", 1.0, 0.5, 0.2309], ["Si", 0.1667, 0.8333, 0.2309], ["Si", 0.0, 0.0, 0.2309], ["Si", 0.1667, 0.3333, 0.2309], ["Si", 0.3333, 0.6667, 0.2309], ["Si", 0.3333, 0.1667, 0.2309], ["Si", 0.5, 0.5, 0.2309], ["Si", 0.6667, 0.8333, 0.2309], ["Si", 0.5, 1.0, 0.2309], ["Si", 0.6667, 0.3333, 0.2309], ["Si", 0.8333, 0.6667, 0.2309], ["Si", 0.8333, 0.1667, 0.2309], ["C", 0.1667, 0.6667, 0.2453], ["C", 0.3333, 0.0, 0.2453], ["C", 0.1667, 0.1667, 0.2453], ["C", 0.3333, 0.5, 0.2453], ["C", 0.5, 0.8333, 0.2453], ["C", 0.5, 0.3333, 0.2453], ["C", 0.6667, 0.6667, 0.2453], ["C", 0.8333, 0.0, 0.2453], ["C", 0.6667, 0.1667, 0.2453], ["C", 0.8333, 0.5, 0.2453], ["C", 0.0, 0.8333, 0.2453], ["C", 0.0, 0.3333, 0.2453], ["H", 0.1667, 0.6667, 0.2699], ["H", 0.3333, 0.0, 0.2699], ["H", 0.1667, 0.1667, 0.2699], ["H", 0.3333, 0.5, 0.2699], ["H", 0.5, 0.8333, 0.2699], ["H", 0.5, 0.3333, 0.2699], ["H", 0.6667, 0.6667, 0.2699], ["H", 0.8333, 0.0, 0.2699], ["H", 0.6667, 0.1667, 0.2699], ["H", 0.8333, 0.5, 0.2699], ["H", 0.0, 0.8333, 0.2699], ["H", 0.0, 0.3333, 0.2699], ["O", 0.8346, 0.1752, 0.6673], ["O", 0.0529, 0.6423, 0.8283], ["O", 0.6582, 0.6937, 0.7236], ["O", 0.8394, 0.0064, 0.717], ["O", 0.2987, 0.5015, 0.8319], ["O", 0.1735, 0.1528, 0.9116], ["Sc", 0.8168, 0.8251, 0.6933], ["Sc", 0.6261, 0.4394, 0.8685], ["O", 0.7054, 0.4413, 0.7861], ["O", 0.8019, 0.4264, 0.8591], ["O", 0.6606, 0.1846, 0.7193], ["O", 0.8308, 0.6607, 0.9646], ["Sc", 0.5488, 0.9349, 0.8681], ["O", 0.5738, 0.9672, 0.7731], ["O", 0.0179, 0.4951, 0.9605], ["O", 0.5893, 0.6243, 0.7839], ["O", 0.8978, 0.948, 0.9044], ["Sc", 0.9657, 0.4009, 0.8743], ["O", 0.7683, 0.9074, 0.7813], ["Sc", 0.5161, 0.8464, 0.9344], ["Sc", 0.2939, 0.9825, 0.9349], ["O", 0.9874, 0.8407, 0.718], ["O", 0.5014, 0.4996, 0.6656], ["Ga", 0.1716, 0.5138, 0.9367], ["Sc", 0.7244, 0.0542, 0.8048], ["Sc", 0.2435, 0.6623, 0.811], ["O", 0.1511, 0.8384, 0.9631], ["Sc", 0.8729, 0.4485, 0.814], ["O", 0.6647, 0.8406, 0.6662], ["O", 0.5222, 0.3618, 0.9083], ["Sc", 0.5736, 0.7815, 0.7582], ["O", 0.9232, 0.2753, 0.9101], ["O", 0.5139, 0.3235, 0.7342], ["O", 0.3381, 0.01, 0.7177], ["O", 0.3002, 0.3271, 0.7875], ["O", 0.3294, 0.1577, 0.6661], ["O", 0.1429, 0.1392, 0.7243], ["O", 0.2887, 0.468, 0.9119], ["O", 0.1409, 0.5792, 0.8939], ["Sc", 0.3359, 0.8302, 0.6914], ["Sc", 0.4662, 0.6161, 0.695], ["Sc", 0.0833, 0.0179, 0.873], ["O", 0.3187, 0.5038, 0.7242], ["O", 0.6817, 0.3366, 0.9612], ["Sc", 0.3039, 0.1977, 0.7576], ["O", 0.648, 0.0331, 0.9083], ["Ga", 0.217, 0.5698, 0.744], ["O", 0.6648, 0.3274, 0.6659], ["O", 0.3295, 0.6699, 0.9601], ["O", 0.9798, 0.1646, 0.7804], ["O", 0.4974, 0.4868, 0.9625], ["Sc", 0.9451, 0.8175, 0.9333], ["Sc", 0.666, 0.5033, 0.9391], ["O", 0.8475, 0.684, 0.6661], ["Sc", 0.3511, 0.593, 0.8746], ["Sc", 0.7526, 0.7688, 0.814], ["O", 0.7706, 0.6456, 0.9049], ["Sc", 0.735, 0.589, 0.7544], ["O", 0.2673, 0.8598, 0.7982], ["O", 0.5744, 0.0771, 0.8351], ["O", 0.1812, 0.7017, 0.7224], ["O", 0.4922, 0.0019, 0.9613], ["O", 0.1597, 0.3233, 0.961], ["Sc", 0.4992, 0.2096, 0.6965], ["O", 0.1657, 0.8349, 0.6665], ["Ga", 0.9509, 0.3, 0.7617], ["O", 0.0027, 0.007, 0.6664], ["Sc", 0.671, 0.0138, 0.6976], ["O", 0.9905, 0.9894, 0.963], ["Sc", 0.832, 0.3552, 0.6957], ["O", 0.3375, 0.1641, 0.9619], ["O", 0.6558, 0.8301, 0.9619], ["O", 0.9632, 0.3345, 0.8318], ["Sc", 0.1236, 0.2929, 0.815], ["O", 0.3684, 0.8904, 0.9044], ["Sc", 0.4069, 0.0987, 0.824], ["O", 0.1115, 0.8695, 0.9055], ["O", 0.6156, 0.6047, 0.8476], ["O", 0.1421, 0.0174, 0.7807], ["O", 0.5381, 0.7514, 0.894], ["O", 0.0883, 0.482, 0.7773], ["Sc", 0.997, 0.6696, 0.6985], ["O", 0.6952, 0.9039, 0.8416], ["Sc", 0.7399, 0.7883, 0.8785], ["Sc", 0.3787, 0.9178, 0.7602], ["O", 0.1591, 0.3274, 0.6652], ["O", 0.4466, 0.1326, 0.7778], ["O", 0.8924, 0.75, 0.7817], ["O", 0.4972, 0.8363, 0.7169], ["O", 0.839, 0.1501, 0.9637], ["Sc", 0.166, 0.0057, 0.6951], ["O", 0.9866, 0.5094, 0.6668], ["O", 0.839, 0.5139, 0.7228], ["O", 0.3434, 0.6755, 0.6654], ["O", 0.9809, 0.3305, 0.721], ["O", 0.7798, 0.2554, 0.7811], ["Sc", 0.964, 0.9776, 0.7581], ["O", 0.5047, 0.0058, 0.6663], ["O", 0.3505, 0.7612, 0.851], ["O", 0.1062, 0.1732, 0.8477], ["O", 0.2218, 0.964, 0.8489], ["Ga", 0.6271, 0.2686, 0.761], ["Sc", 0.9901, 0.1364, 0.9312], ["Sc", 0.0748, 0.8435, 0.8113], ["O", 0.36, 0.705, 0.7711], ["Sc", 0.0271, 0.1989, 0.6959], ["O", 0.48, 0.3074, 0.8377], ["Sc", 0.4614, 0.4641, 0.8134], ["Sc", 0.7349, 0.2021, 0.9344], ["O", 0.9194, 0.8384, 0.845], ["Sc", 0.3345, 0.3233, 0.9315], ["Sc", 0.196, 0.785, 0.8761]]}, "definitions": "The barrier for holes is the channel's valence edge less the insulator's, and that for electrons is the insulator's conduction edge less the channel's. By our own rule, the glass's valence edge passes over one filled level for every 20 anions, which in oxides usually puts it 0.2 to 0.7 eV under the highest, and with nitrogen can put it further. Its conduction edge passes over up to as many empty levels that are spread over fewer than ten atoms.", "run_times": ["r²SCAN and HSE06 on the channel's crystal (8 atoms): 8 s on 16 vCPUs (Intel Xeon).", "melt, quench and vibrations of the glass with PET-MAD, 6 runs (105 atoms): 1,717 to 2,238 s each on 4 vCPUs (AMD EPYC).", "r²SCAN relaxation of the glass in the DFT code, 6 runs (105 atoms): 118 to 232 s each on 16 vCPUs (AMD EPYC, Intel Xeon).", "levels of the glass in the DFT code, once with HSE06 and twice with dielectric-dependent PBE0, 6 runs (105 atoms): 243 to 508 s each on 16 vCPUs (AMD EPYC, Intel Xeon).", "melt and quench of the insulator on the channel with PET-MAD, 10 runs (280 atoms): 1,095 to 1,668 s each on 16 vCPUs (AMD EPYC).", "r²SCAN relaxation of the stack in the DFT code, 10 runs (376 atoms): 184 to 478 s each on 16 vCPUs (Intel Xeon)."]}